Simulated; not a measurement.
{"formula": "Sc10In3Sb3", "space_group": "P-62m", "property": "Bader charges", "method": {"name": "r²SCAN, with Bader's analysis of the density", "program": "our DFT code", "known_error": "In our tests on over 100 crystals, our DFT code's and VASP's mean charges of an element differed by 0.01 e in the median, and by about 0.3 e at most, in perchlorates, where our DFT code's match a calculation with all the electrons."}, "notes": ["Sites are numbered by element in the order of the structure's list, and are given only where an element's atoms differ by 0.05 e or more.", "A Bader charge is not an oxidation state: in a salt it's usually smaller, and in an alloy it also counts how the atoms share the space.", "Our own script averages the atoms' charges, and gives any maximum of the density on a bond between two like atoms of a non-metal or metalloid to those atoms.", "Electrons between the atoms, as in an electride, count as an atom's unless the density has a maximum there.", "The values leave out spin–orbit coupling."], "caution": "The crystal's structure or ground state is in some doubt; see the notes after the results.", "values": {"mean_charges_e": {"Sc": 1.29, "In": -2.22, "Sb": -2.06}, "charges_of_unlike_sites_e": {"Sc1": 1.28, "Sc2": 1.19, "Sc3": 1.37}, "mean_basin_volumes_Å3": {"Sc": 14.7, "In": 37.4, "Sb": 38.0}}, "structure": {"cell": {"a": 8.416, "c": 6.088}, "sites": [["Sc", "3f", 0.2366, 0, 0], ["Sc", "3g", 0.7635, 0, 0.5], ["Sc", "4h", "1/3", "2/3", 0.2467], ["In", "3f", 0.6063, 0, 0], ["Sb", "3g", 0.3942, 0, 0.5]], "relaxed_in": "r²SCAN", "starting_structure": "a calculated one, made by putting other elements into a structure from the Materials Project or the Crystallography Open Database and relaxing it with the learned potential PET-OMat"}, "ground_state": {"method": "r²SCAN", "program": "our DFT code", "energy_above_hull_meV_per_atom": 0, "magnetic_order": "ferromagnetic", "kind_of_order_is_decided_in_this_method": false}, "notes_on_the_results": {"notes": ["The remaining notes are on the crystal's structure and ground state.", "The magnetic order is undecided, since a rougher run with opposed spins, which are slight within the atomic spheres, ended near or below parallel spins and wasn't followed up. DFT often gives a metal weak moments that the real one lacks, so this one's may not be real."]}, "run_times": {"this_property": ["Our DFT code, r²SCAN single point with Bader charges (16 atoms, 288 k-points, spin-polarised): 90 s on 16 vCPUs (AMD EPYC)."]}}